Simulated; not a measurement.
{"formula": "Sr3B6O11F2", "space_group": "P2_1", "property": "point defect", "of": {"defect": "La on Sr's site", "site": ["Sr", "2a", 0.4536, 0.1555, 0.9474]}, "method": {"name": "HSE06 supercell at one k-point, with the atoms held where r²SCAN left them after a search in PBEsol, and corrected for its size", "program": "VASP 6.6.1, with our DFT code for the band gap and the permittivities, and pydefect 0.10.1 for the correction"}, "notes": ["VASP then ran HSE06 on five of the defect's structures and on the perfect cell, with the atoms held. Those are the states that were stable in r²SCAN or might become so, with any other spin that lay lowest in PBEsol but that neither of the two could hold, and the hybrid hasn't tested any other charge. The valence-band top is the perfect cell's highest level, moved by r²SCAN's step from its k-point to the true top, and the gap of 7.2 eV is HSE06's by our DFT code.", "Where La has a partly filled d or f shell, its levels are less sure, since its structures and spins come from semilocal functionals, and a hybrid too can misplace such a shell.", "Only the nearest neighbours are listed, so longer bonds may be left out.", "The remaining notes are on the crystal's structure and ground state.", "The gap in r²SCAN is typically 20 to 30% too narrow, by our tests."], "caution": "Some of these results are doubtful; see the notes after them.", "values": {"host_band_gap_eV": 7.24, "stable_charges": [1, 0, -1], "transition_levels": [{"charges": "+1/0", "above_valence_band_eV": 5.83, "below_conduction_band_eV": 1.41}, {"charges": "0/-1", "above_valence_band_eV": 5.89, "below_conduction_band_eV": 1.36}]}, "structure": {"cell": {"a": 6.386, "b": 8.251, "c": 9.391, "beta": 101.55}, "sites": [["Sr", "2a", 0.0192, 0, 0.2369], ["Sr", "2a", 0.4354, 0.6391, 0.4683], ["Sr", "2a", 0.4536, 0.1555, 0.9474], ["B", "2a", 0.0094, 0.3154, 0.4439], ["B", "2a", 0.0698, 0.6382, 0.1436], ["B", "2a", 0.1044, 0.8607, 0.9369], ["B", "2a", 0.1078, 0.0988, 0.6272], ["B", "2a", 0.27, 0.3782, 0.2101], ["B", "2a", 0.3289, 0.8543, 0.7334], ["O", "2a", 0.0135, 0.1935, 0.7277], ["O", "2a", 0.0518, 0.4772, 0.4487], ["O", "2a", 0.0779, 0.0367, 0.9571], ["O", "2a", 0.0881, 0.292, 0.1628], ["O", "2a", 0.136, 0.7843, 0.079], ["O", "2a", 0.1622, 0.2111, 0.5148], ["O", "2a", 0.1809, 0.7518, 0.6281], ["O", "2a", 0.2726, 0.5435, 0.2003], ["O", "2a", 0.2959, 0.8265, 0.8785], ["O", "2a", 0.3075, 0.0237, 0.692], ["O", "2a", 0.4518, 0.295, 0.2727], ["F", "2a", 0.3357, 0.4404, 0.9021], ["F", "2a", 0.3722, 0.9209, 0.3884]], "relaxed_in": "r²SCAN", "starting_structure": "a measured one from the Crystallography Open Database"}, "ground_state": {"method": "r²SCAN", "program": "our DFT code", "energy_above_hull_meV_per_atom": 0, "magnetic_order": "none"}, "notes_on_the_results": {"notes": ["Charges from +1 to −3 were calculated, in a supercell of 88 atoms whose images lie 10.2 Å apart. There, at one mean-value k-point, away from Γ, VASP relaxed 23 defect structures with PBEsol, and then, with r²SCAN, the best at each charge that the defect held. A relaxation stops, often at its first step in the second functional, once it is predicted to gain under 4 meV more in the first or 8 meV in the second, and that gain is counted. One that runs out of steps may have up to 50 meV left. The size correction (after Kumagai and Oba) uses a static permittivity of 7.3 to 8.6 by axis. Of three sites it is on the one that is lowest at a charge of +1, by 0.02 and 0.10 eV in PBEsol. Its other charges were started only there, and on another site its levels may differ.", "As the Fermi level rises through the gap, the defect's charge goes from +1 to 0, then −1. (+1/0) lies 5.83 eV above the valence-band top and 1.41 eV below the conduction-band bottom. (0/−1) lies 5.89 eV above the valence-band top and 1.36 eV below the conduction-band bottom.", "Counting from the valence-band top, the study from r²SCAN's energies, in the same gap, has (+1/0) at 5.71 eV; (0/−1) at 5.92 eV.", "At a charge of +1, it has 2 F at 2.38 Å and 6 O at 2.47 to 2.86 Å, where Sr had 2 F at 2.48 Å and 6 O at 2.49 to 2.92 Å. At a charge of 0, with one unpaired electron and 68% of the atoms' spin on one B and one La, it has 2 F at 2.41 to 2.47 Å and 7 O at 2.43 to 3.02 Å, where Sr had 2 F at 2.48 Å and 7 O at 2.49 to 3.15 Å. At a charge of −1, it has 5 O at 2.41 to 2.91 Å, 2 F at 2.42 to 2.55 Å and 1 B at 2.79 Å, where Sr had 2 F at 2.48 Å and 6 O at 2.49 to 2.92 Å (of which 1 O is now 3.12 Å away), and one F atom has moved 0.8 Å off its site.", "The charge 0 is stable by only 0.03 eV, which is within this method's error, so it may not be stable at all. In the study in r²SCAN, the last electron at a charge of −1 is bound hardly more deeply, if at all, than one that traps itself in the perfect crystal, which gains perhaps 1.57 eV with its self-interaction avoided. So it may belong or pass to the host, and that charge may not be stable. HSE06 often makes so wide a gap too narrow, by a few tenths of an eV or, in the widest, by over 2 eV, so levels may lie further from one edge or both than is given, and one just inside the true gap may be missed."], "on_the_method": {"known_error": "Twenty donors' levels were 0.13 eV from measured ones on average, but the eight deeper than 0.1 eV were 0.3 off and the worst 1.2."}}, "run_times": {"this_property": ["Our DFT code, r²SCAN single point (44 atoms, 24 k-points): 37 s on 4 vCPUs (Intel Xeon 6975P-C).", "Our DFT code, HSE06 single point (44 atoms, 12 k-points): 64 s on 16 vCPUs (AMD EPYC).", "Our DFT code, r²SCAN single point with band energies (44 atoms, 36 k-points, bands at 4 k-points): 10 s on 16 vCPUs (AMD EPYC).", "Our DFT code, r²SCAN DFPT Γ-point phonons, permittivity and Born charges with their ground state (44 atoms, 24 k-points, further k-points of its own for the field's response): 3.6 min on 16 vCPUs (AMD EPYC).", "pydefect, finite-size charge corrections, 28 runs: 2 to 3 s each on 4 vCPUs, summing to 64 s.", "Its runs, timed or not, include those on the perfect crystal, and the semilocal search for the defect's structures."]}}